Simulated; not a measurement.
{"material": "amorphous ErYO₃ on 4H-SiC", "family": "amorphous insulators on GaN and silicon carbide", "design": {"channel": "4H-SiC", "host": "Y", "guest": "Er", "share": 0.5, "nitrogen": 0}, "what": "one periodic stack of partly crystallised ErYO₃ and 4H-SiC(0001), with two interfaces", "formula": "Er18Y18C120H24O66Si120", "method": "Quenched from the melt with the learned potential PET-MAD, and partly relaxed in r²SCAN (our DFT code) with the channel's inner planes held. The barriers use this stack's line-up, HSE06 edges for the channel, and dielectric-dependent PBE0 edges for the vibrating glass. The channel is two mirrored halves, whose backs are capped with hydrogen and face each other across a gap.", "check_against_measurements": {"summary": "Barriers for holes were compared with 18 photoemission values from three groups, mostly of simple oxides on GaN. A change of insulator within one group's values was 0.63 eV off, against 1.03 eV for predicting no change, but among the metal oxides alone it was hardly better than predicting no change. Barriers for electrons failed the same check (1.6 eV off, no better than no change), and oxynitrides, the interface's own dipole and the other properties are unchecked.", "properties": {"barrier for holes": {"bar": "missed, with an error in a change of 0.63 eV, where 0.5 was allowed and predicting no change gives 1.03", "least_change_taken_as_resolved": "0.65 eV"}}, "failed": {"barrier for electrons": "an error in a change of 1.63 eV, against a bar of 0.50 and 1.60 for predicting no change"}}, "known_limit": "Against 12 measured cases on GaN and SiC, ten of this method's conduction edges were within about 0.8 eV, as often high as low. MgO's was about 3 eV too low, and that of an oxide of Al and Ti 1.5 eV too high. So a change in the barrier for electrons between insulators was no better than predicting none. Where our DFT code holds a lanthanide's 4f shell in the core, it uses pslibrary's PAW files with an added f projector. That projector was set by agreement with VASP, so a repeat in VASP isn't wholly independent.", "caveats": ["The learned potential treated Er as Y. DFT has Er with its 4f shell in the core, so the edges leave out any 4f levels.", "By our own rule, a cell is partly crystallised if its cations' strongest Bragg peak is over half a perfect crystal's. Glassy ones have 0.15 to 0.4 of it, and some lie between.", "The hybrid's gaps of these glasses can miss those of real films by about 2 eV either way. Silica's is 9.9 eV against a measured 8.9 (Afanas'ev and Stesmans, 2000), and MgO's barriers on GaN are 2.3 eV for holes and 0.1 for electrons, against a measured 1.2 and 2.8 (Supardan and colleagues, 2019)."], "caution": "Some of these results are doubtful; see the notes after them.", "quench_ps": 13.8, "partly_crystallised": true, "strongest_bragg_peak_of_the_cations": 0.55, "barriers_ev": {"electrons": -0.043, "holes": 2.326}, "r2scan_gap_at_one_k_point_ev": 1.932, "largest_force_left_ev_angstrom": 0.095, "structure_from_learned_potential": {"lattice_angstrom": [[9.228, 5.328, 0.0], [-9.228, 5.328, 0.0], [0.0, 0.0, 45.196]], "sites_fractional": [["Si", 0.9972, 0.5007, 0.6065], ["Si", 0.1645, 0.8337, 0.6065], ["Si", 0.0057, 0.0058, 0.608], ["Si", 0.1677, 0.3371, 0.6053], ["Si", 0.3327, 0.6649, 0.6058], ["Si", 0.3353, 0.168, 0.606], ["Si", 0.496, 0.4984, 0.6066], ["Si", 0.6718, 0.834, 0.6076], ["Si", 0.5007, 0.9976, 0.607], ["Si", 0.6664, 0.3309, 0.606], ["Si", 0.8269, 0.6617, 0.6072], ["Si", 0.835, 0.1661, 0.608], ["C", 0.166, 0.6671, 0.5928], ["C", 0.3342, 0.9995, 0.593], ["C", 0.1694, 0.1694, 0.5924], ["C", 0.3333, 0.5011, 0.5914], ["C", 0.5023, 0.8324, 0.5934], ["C", 0.5009, 0.3337, 0.5924], ["C", 0.6642, 0.6657, 0.593], ["C", 0.8363, 0.0009, 0.5935], ["C", 0.6671, 0.164, 0.5932], ["C", 0.8317, 0.499, 0.5923], ["C", 0.9968, 0.8329, 0.5938], ["C", 0.9984, 0.3339, 0.5929], ["Si", 0.1663, 0.6666, 0.5508], ["Si", 0.3336, 0.9999, 0.5509], ["Si", 0.1669, 0.1669, 0.5507], ["Si", 0.3335, 0.5003, 0.5502], ["Si", 0.5007, 0.8332, 0.551], ["Si", 0.5001, 0.3334, 0.5507], ["Si", 0.6662, 0.6667, 0.551], ["Si", 0.8339, 0.0001, 0.5513], ["Si", 0.6667, 0.1659, 0.551], ["Si", 0.8331, 0.4999, 0.5507], ["Si", 0.999, 0.8333, 0.5513], ["Si", 0.9992, 0.3333, 0.5509], ["C", 0.1667, 0.5, 0.5368], ["C", 0.3333, 0.8333, 0.5368], ["C", 0.1667, 1.0, 0.5368], ["C", 0.3333, 0.3333, 0.5368], ["C", 0.5, 0.6667, 0.5368], ["C", 0.5, 0.1667, 0.5368], ["C", 0.6667, 0.5, 0.5368], ["C", 0.8333, 0.8333, 0.5368], ["C", 0.6667, 1.0, 0.5368], ["C", 0.8333, 0.3333, 0.5368], ["C", 0.0, 0.6667, 0.5368], ["C", 0.0, 0.1667, 0.5368], ["Si", 0.1667, 0.5, 0.4949], ["Si", 0.3333, 0.8333, 0.4949], ["Si", 0.1667, 1.0, 0.4949], ["Si", 0.3333, 0.3333, 0.4949], ["Si", 0.5, 0.6667, 0.4949], ["Si", 0.5, 0.1667, 0.4949], ["Si", 0.6667, 0.5, 0.4949], ["Si", 0.8333, 0.8333, 0.4949], ["Si", 0.6667, 1.0, 0.4949], ["Si", 0.8333, 0.3333, 0.4949], ["Si", 0.0, 0.6667, 0.4949], ["Si", 0.0, 0.1667, 0.4949], ["C", 0.1667, 0.6667, 0.481], ["C", 0.3333, 0.0, 0.481], ["C", 0.1667, 0.1667, 0.481], ["C", 0.3333, 0.5, 0.481], ["C", 0.5, 0.8333, 0.481], ["C", 0.5, 0.3333, 0.481], ["C", 0.6667, 0.6667, 0.481], ["C", 0.8333, 0.0, 0.481], ["C", 0.6667, 0.1667, 0.481], ["C", 0.8333, 0.5, 0.481], ["C", 0.0, 0.8333, 0.481], ["C", 0.0, 0.3333, 0.481], ["Si", 0.1667, 0.6667, 0.4392], ["Si", 0.3333, 0.0, 0.4392], ["Si", 0.1667, 0.1667, 0.4392], ["Si", 0.3333, 0.5, 0.4392], ["Si", 0.5, 0.8333, 0.4392], ["Si", 0.5, 0.3333, 0.4392], ["Si", 0.6667, 0.6667, 0.4392], ["Si", 0.8333, 0.0, 0.4392], ["Si", 0.6667, 0.1667, 0.4392], ["Si", 0.8333, 0.5, 0.4392], ["Si", 0.0, 0.8333, 0.4392], ["Si", 0.0, 0.3333, 0.4392], ["C", 1.0, 0.5, 0.4254], ["C", 0.1667, 0.8333, 0.4254], ["C", 0.0, 0.0, 0.4254], ["C", 0.1667, 0.3333, 0.4254], ["C", 0.3333, 0.6667, 0.4254], ["C", 0.3333, 0.1667, 0.4254], ["C", 0.5, 0.5, 0.4254], ["C", 0.6667, 0.8333, 0.4254], ["C", 0.5, 1.0, 0.4254], ["C", 0.6667, 0.3333, 0.4254], ["C", 0.8333, 0.6667, 0.4254], ["C", 0.8333, 0.1667, 0.4254], ["Si", 1.0, 0.5, 0.3835], ["Si", 0.1667, 0.8333, 0.3835], ["Si", 0.0, 0.0, 0.3835], ["Si", 0.1667, 0.3333, 0.3835], ["Si", 0.3333, 0.6667, 0.3835], ["Si", 0.3333, 0.1667, 0.3835], ["Si", 0.5, 0.5, 0.3835], ["Si", 0.6667, 0.8333, 0.3835], ["Si", 0.5, 1.0, 0.3835], ["Si", 0.6667, 0.3333, 0.3835], ["Si", 0.8333, 0.6667, 0.3835], ["Si", 0.8333, 0.1667, 0.3835], ["C", 0.1667, 0.6667, 0.3695], ["C", 0.3333, 0.0, 0.3695], ["C", 0.1667, 0.1667, 0.3695], ["C", 0.3333, 0.5, 0.3695], ["C", 0.5, 0.8333, 0.3695], ["C", 0.5, 0.3333, 0.3695], ["C", 0.6667, 0.6667, 0.3695], ["C", 0.8333, 0.0, 0.3695], ["C", 0.6667, 0.1667, 0.3695], ["C", 0.8333, 0.5, 0.3695], ["C", 0.0, 0.8333, 0.3695], ["C", 0.0, 0.3333, 0.3695], ["H", 0.1667, 0.6667, 0.3459], ["H", 0.3333, 0.0, 0.3459], ["H", 0.1667, 0.1667, 0.3459], ["H", 0.3333, 0.5, 0.3459], ["H", 0.5, 0.8333, 0.3459], ["H", 0.5, 0.3333, 0.3459], ["H", 0.6667, 0.6667, 0.3459], ["H", 0.8333, 0.0, 0.3459], ["H", 0.6667, 0.1667, 0.3459], ["H", 0.8333, 0.5, 0.3459], ["H", 0.0, 0.8333, 0.3459], ["H", 0.0, 0.3333, 0.3459], ["Si", 0.0029, 0.5068, 0.9987], ["Si", 0.1774, 0.8421, 0.9992], ["Si", 0.0042, 0.004, 0.9986], ["Si", 0.1681, 0.3405, 0.999], ["Si", 0.3384, 0.6726, 0.9972], ["Si", 0.3341, 0.1716, 0.9997], ["Si", 0.5022, 0.501, 0.9982], ["Si", 0.668, 0.838, 0.0082], ["Si", 0.5069, 0.0163, 0.0008], ["Si", 0.6748, 0.3412, 0.9998], ["Si", 0.8386, 0.677, 0.9978], ["Si", 0.835, 0.1699, 0.9997], ["C", 0.1725, 0.6717, 0.0127], ["C", 0.3369, 0.0074, 0.0147], ["C", 0.167, 0.1715, 0.0134], ["C", 0.338, 0.5061, 0.0125], ["C", 0.5018, 0.841, 0.0133], ["C", 0.5038, 0.3373, 0.0133], ["C", 0.6684, 0.6697, 0.0131], ["C", 0.8374, 0.0032, 0.014], ["C", 0.6738, 0.1754, 0.0151], ["C", 0.8379, 0.5101, 0.0133], ["C", 0.0059, 0.8392, 0.0129], ["C", 0.0013, 0.3385, 0.0134], ["Si", 0.1674, 0.6669, 0.0549], ["Si", 0.3335, 0.0015, 0.0558], ["Si", 0.1668, 0.1673, 0.0552], ["Si", 0.3336, 0.5007, 0.0548], ["Si", 0.499, 0.8342, 0.0562], ["Si", 0.5002, 0.3336, 0.0552], ["Si", 0.6669, 0.6659, 0.056], ["Si", 0.835, 0.0012, 0.0565], ["Si", 0.668, 0.1689, 0.056], ["Si", 0.8346, 0.502, 0.0551], ["Si", 0.0016, 0.8342, 0.055], ["Si", 0.0001, 0.3348, 0.0552], ["C", 0.1667, 0.5, 0.0695], ["C", 0.3333, 0.8333, 0.0695], ["C", 0.1667, 1.0, 0.0695], ["C", 0.3333, 0.3333, 0.0695], ["C", 0.5, 0.6667, 0.0695], ["C", 0.5, 0.1667, 0.0695], ["C", 0.6667, 0.5, 0.0695], ["C", 0.8333, 0.8333, 0.0695], ["C", 0.6667, 1.0, 0.0695], ["C", 0.8333, 0.3333, 0.0695], ["C", 0.0, 0.6667, 0.0695], ["C", 0.0, 0.1667, 0.0695], ["Si", 0.1667, 0.5, 0.1114], ["Si", 0.3333, 0.8333, 0.1114], ["Si", 0.1667, 1.0, 0.1114], ["Si", 0.3333, 0.3333, 0.1114], ["Si", 0.5, 0.6667, 0.1114], ["Si", 0.5, 0.1667, 0.1114], ["Si", 0.6667, 0.5, 0.1114], ["Si", 0.8333, 0.8333, 0.1114], ["Si", 0.6667, 1.0, 0.1114], ["Si", 0.8333, 0.3333, 0.1114], ["Si", 0.0, 0.6667, 0.1114], ["Si", 0.0, 0.1667, 0.1114], ["C", 0.1667, 0.6667, 0.1254], ["C", 0.3333, 0.0, 0.1254], ["C", 0.1667, 0.1667, 0.1254], ["C", 0.3333, 0.5, 0.1254], ["C", 0.5, 0.8333, 0.1254], ["C", 0.5, 0.3333, 0.1254], ["C", 0.6667, 0.6667, 0.1254], ["C", 0.8333, 0.0, 0.1254], ["C", 0.6667, 0.1667, 0.1254], ["C", 0.8333, 0.5, 0.1254], ["C", 0.0, 0.8333, 0.1254], ["C", 0.0, 0.3333, 0.1254], ["Si", 0.1667, 0.6667, 0.1671], ["Si", 0.3333, 0.0, 0.1671], ["Si", 0.1667, 0.1667, 0.1671], ["Si", 0.3333, 0.5, 0.1671], ["Si", 0.5, 0.8333, 0.1671], ["Si", 0.5, 0.3333, 0.1671], ["Si", 0.6667, 0.6667, 0.1671], ["Si", 0.8333, 0.0, 0.1671], ["Si", 0.6667, 0.1667, 0.1671], ["Si", 0.8333, 0.5, 0.1671], ["Si", 0.0, 0.8333, 0.1671], ["Si", 0.0, 0.3333, 0.1671], ["C", 1.0, 0.5, 0.1809], ["C", 0.1667, 0.8333, 0.1809], ["C", 0.0, 0.0, 0.1809], ["C", 0.1667, 0.3333, 0.1809], ["C", 0.3333, 0.6667, 0.1809], ["C", 0.3333, 0.1667, 0.1809], ["C", 0.5, 0.5, 0.1809], ["C", 0.6667, 0.8333, 0.1809], ["C", 0.5, 1.0, 0.1809], ["C", 0.6667, 0.3333, 0.1809], ["C", 0.8333, 0.6667, 0.1809], ["C", 0.8333, 0.1667, 0.1809], ["Si", 1.0, 0.5, 0.2228], ["Si", 0.1667, 0.8333, 0.2228], ["Si", 0.0, 0.0, 0.2228], ["Si", 0.1667, 0.3333, 0.2228], ["Si", 0.3333, 0.6667, 0.2228], ["Si", 0.3333, 0.1667, 0.2228], ["Si", 0.5, 0.5, 0.2228], ["Si", 0.6667, 0.8333, 0.2228], ["Si", 0.5, 1.0, 0.2228], ["Si", 0.6667, 0.3333, 0.2228], ["Si", 0.8333, 0.6667, 0.2228], ["Si", 0.8333, 0.1667, 0.2228], ["C", 0.1667, 0.6667, 0.2368], ["C", 0.3333, 0.0, 0.2368], ["C", 0.1667, 0.1667, 0.2368], ["C", 0.3333, 0.5, 0.2368], ["C", 0.5, 0.8333, 0.2368], ["C", 0.5, 0.3333, 0.2368], ["C", 0.6667, 0.6667, 0.2368], ["C", 0.8333, 0.0, 0.2368], ["C", 0.6667, 0.1667, 0.2368], ["C", 0.8333, 0.5, 0.2368], ["C", 0.0, 0.8333, 0.2368], ["C", 0.0, 0.3333, 0.2368], ["H", 0.1667, 0.6667, 0.2605], ["H", 0.3333, 0.0, 0.2605], ["H", 0.1667, 0.1667, 0.2605], ["H", 0.3333, 0.5, 0.2605], ["H", 0.5, 0.8333, 0.2605], ["H", 0.5, 0.3333, 0.2605], ["H", 0.6667, 0.6667, 0.2605], ["H", 0.8333, 0.0, 0.2605], ["H", 0.6667, 0.1667, 0.2605], ["H", 0.8333, 0.5, 0.2605], ["H", 0.0, 0.8333, 0.2605], ["H", 0.0, 0.3333, 0.2605], ["Y", 0.7388, 0.2339, 0.6789], ["O", 0.2009, 0.7189, 0.6944], ["O", 0.666, 0.3242, 0.6422], ["O", 0.1613, 0.8382, 0.6428], ["Y", 0.4539, 0.6088, 0.9274], ["O", 0.5632, 0.213, 0.8094], ["O", 0.3314, 0.6589, 0.6424], ["Y", 0.6107, 0.4466, 0.8079], ["O", 0.669, 0.6955, 0.8996], ["O", 0.9956, 0.508, 0.6432], ["O", 0.1659, 0.1612, 0.8554], ["O", 0.2097, 0.7839, 0.9022], ["Y", 0.2093, 0.4857, 0.8041], ["O", 0.0263, 0.2541, 0.7968], ["Er", 0.1249, 0.5946, 0.8746], ["O", 0.3705, 0.4129, 0.811], ["Er", 0.8279, 0.491, 0.7459], ["O", 0.9083, 0.8245, 0.6982], ["O", 0.5119, 0.0403, 0.9661], ["O", 0.2379, 0.7128, 0.7962], ["Er", 0.179, 0.949, 0.872], ["O", 0.3574, 0.3733, 0.9113], ["O", 0.6449, 0.2271, 0.9091], ["Y", 0.59, 0.2013, 0.8632], ["O", 0.3536, 0.0945, 0.9021], ["O", 0.5797, 0.8746, 0.9171], ["Y", 0.1582, 0.1921, 0.9336], ["O", 0.477, 0.9604, 0.8527], ["O", 0.8361, 0.1637, 0.6443], ["Er", 0.5706, 0.8329, 0.871], ["O", 0.8297, 0.1538, 0.9644], ["Er", 0.6436, 0.939, 0.743], ["O", 0.8483, 0.2974, 0.7483], ["Y", 0.4181, 0.1971, 0.7363], ["O", 0.3365, 0.1662, 0.6427], ["O", 0.5295, 0.2014, 0.6951], ["Y", 0.3328, 0.0009, 0.672], ["O", 0.2202, 0.0625, 0.7039], ["Er", 0.349, 0.4009, 0.8637], ["O", 0.1378, 0.4174, 0.8506], ["Y", 0.4635, 0.5507, 0.7431], ["O", 0.9856, 0.9222, 0.7887], ["Y", 0.027, 0.7373, 0.8038], ["O", 0.9524, 0.1418, 0.9081], ["Er", 0.8233, 0.9046, 0.9255], ["O", 0.4229, 0.3997, 0.7045], ["O", 0.5886, 0.4221, 0.7559], ["Y", 0.9813, 0.6957, 0.675], ["O", 0.3598, 0.6896, 0.9613], ["O", 0.6733, 0.0088, 0.695], ["Er", 0.0381, 0.2625, 0.7448], ["O", 0.9264, 0.5206, 0.9013], ["O", 0.8042, 0.2493, 0.8479], ["Y", 0.1511, 0.5051, 0.6715], ["O", 0.9952, 0.5106, 0.9625], ["O", 0.9733, 0.8498, 0.9012], ["O", 0.8196, 0.4783, 0.6962], ["O", 0.4627, 0.7339, 0.7186], ["Er", 0.4269, 0.9654, 0.8048], ["Er", 0.8022, 0.636, 0.872], ["Er", 0.9572, 0.1773, 0.8605], ["O", 0.2311, 0.9731, 0.8195], ["O", 0.3751, 0.6186, 0.8793], ["O", 0.8079, 0.6409, 0.6432], ["O", 0.0345, 0.7113, 0.8512], ["O", 0.6307, 0.7423, 0.7662], ["O", 0.4965, 0.9865, 0.644], ["Er", 0.7711, 0.8652, 0.8043], ["O", 0.5146, 0.5018, 0.9623], ["Er", 0.865, 0.9893, 0.6779], ["Er", 0.2541, 0.7319, 0.7431], ["O", 0.7885, 0.9494, 0.8496], ["O", 0.1747, 0.3531, 0.6411], ["Er", 0.8419, 0.313, 0.9336], ["O", 0.3265, 0.1762, 0.9635], ["Y", 0.7947, 0.2497, 0.7995], ["O", 0.7643, 0.673, 0.8248], ["O", 0.4125, 0.9691, 0.7517], ["Er", 0.6138, 0.4503, 0.6731], ["Er", 0.238, 0.2505, 0.6753], ["O", 0.1957, 0.8494, 0.9632], ["O", 0.8896, 0.0303, 0.7332], ["Y", 0.0165, 0.7036, 0.9348], ["Y", 0.0328, 0.9353, 0.7383], ["O", 0.6865, 0.3463, 0.9638], ["O", 0.8397, 0.6986, 0.962], ["O", 0.0222, 0.0275, 0.644], ["O", 0.0756, 0.299, 0.6967], ["O", 0.2125, 0.1719, 0.7571], ["O", 0.9968, 0.006, 0.9623], ["O", 0.2367, 0.5027, 0.7541], ["Y", 0.1755, 0.138, 0.8052], ["Y", 0.5028, 0.8108, 0.6719], ["O", 0.8453, 0.4887, 0.7949], ["O", 0.6652, 0.0079, 0.7902], ["O", 0.1673, 0.3462, 0.9631], ["O", 0.5815, 0.414, 0.8585], ["Y", 0.5057, 0.2961, 0.9326], ["Er", 0.402, 0.9286, 0.9286], ["O", 0.032, 0.7178, 0.7502], ["O", 0.4846, 0.4884, 0.6425], ["O", 0.6815, 0.8379, 0.6447]]}, "structure_after_r2scan": {"lattice_angstrom": [[9.228, 5.328, 0.0], [-9.228, 5.328, 0.0], [0.0, 0.0, 45.196]], "sites_fractional": [["Si", 0.9961, 0.4964, 0.6066], ["Si", 0.161, 0.828, 0.607], ["Si", 0.0047, 0.0024, 0.608], ["Si", 0.1687, 0.3332, 0.6056], ["Si", 0.3291, 0.6607, 0.6063], ["Si", 0.3356, 0.1667, 0.6064], ["Si", 0.4982, 0.4999, 0.6069], ["Si", 0.6732, 0.8317, 0.6071], ["Si", 0.5011, 0.9939, 0.6074], ["Si", 0.6654, 0.3268, 0.606], ["Si", 0.8252, 0.657, 0.6072], ["Si", 0.8342, 0.1627, 0.608], ["C", 0.1641, 0.6638, 0.5929], ["C", 0.333, 0.9964, 0.594], ["C", 0.1691, 0.166, 0.5926], ["C", 0.333, 0.4987, 0.5918], ["C", 0.5011, 0.8285, 0.5939], ["C", 0.5008, 0.3327, 0.5928], ["C", 0.6652, 0.6643, 0.5925], ["C", 0.8366, 0.9992, 0.5933], ["C", 0.6663, 0.1608, 0.5931], ["C", 0.831, 0.495, 0.5924], ["C", 0.9956, 0.8298, 0.594], ["C", 0.9991, 0.3308, 0.5932], ["Si", 0.1659, 0.666, 0.5509], ["Si", 0.3334, 0.9993, 0.5512], ["Si", 0.167, 0.1664, 0.5508], ["Si", 0.3335, 0.5, 0.5505], ["Si", 0.5004, 0.8323, 0.5512], ["Si", 0.5, 0.3335, 0.5509], ["Si", 0.6664, 0.6664, 0.5509], ["Si", 0.8341, 0.9998, 0.5512], ["Si", 0.6666, 0.1653, 0.551], ["Si", 0.8329, 0.4991, 0.5507], ["Si", 0.9986, 0.8326, 0.5514], ["Si", 0.9994, 0.3327, 0.5511], ["C", 0.1667, 0.5, 0.5368], ["C", 0.3333, 0.8333, 0.5368], ["C", 0.1667, 1.0, 0.5368], ["C", 0.3333, 0.3333, 0.5368], ["C", 0.5, 0.6667, 0.5368], ["C", 0.5, 0.1667, 0.5368], ["C", 0.6667, 0.5, 0.5368], ["C", 0.8333, 0.8333, 0.5368], ["C", 0.6667, 1.0, 0.5368], ["C", 0.8333, 0.3333, 0.5368], ["C", 0.0, 0.6667, 0.5368], ["C", 0.0, 0.1667, 0.5368], ["Si", 0.1667, 0.5, 0.4949], ["Si", 0.3333, 0.8333, 0.4949], ["Si", 0.1667, 1.0, 0.4949], ["Si", 0.3333, 0.3333, 0.4949], ["Si", 0.5, 0.6667, 0.4949], ["Si", 0.5, 0.1667, 0.4949], ["Si", 0.6667, 0.5, 0.4949], ["Si", 0.8333, 0.8333, 0.4949], ["Si", 0.6667, 1.0, 0.4949], ["Si", 0.8333, 0.3333, 0.4949], ["Si", 0.0, 0.6667, 0.4949], ["Si", 0.0, 0.1667, 0.4949], ["C", 0.1667, 0.6667, 0.481], ["C", 0.3333, 0.0, 0.481], ["C", 0.1667, 0.1667, 0.481], ["C", 0.3333, 0.5, 0.481], ["C", 0.5, 0.8333, 0.481], ["C", 0.5, 0.3333, 0.481], ["C", 0.6667, 0.6667, 0.481], ["C", 0.8333, 0.0, 0.481], ["C", 0.6667, 0.1667, 0.481], ["C", 0.8333, 0.5, 0.481], ["C", 0.0, 0.8333, 0.481], ["C", 0.0, 0.3333, 0.481], ["Si", 0.1667, 0.6667, 0.4392], ["Si", 0.3333, 0.0, 0.4392], ["Si", 0.1667, 0.1667, 0.4392], ["Si", 0.3333, 0.5, 0.4392], ["Si", 0.5, 0.8333, 0.4392], ["Si", 0.5, 0.3333, 0.4392], ["Si", 0.6667, 0.6667, 0.4392], ["Si", 0.8333, 0.0, 0.4392], ["Si", 0.6667, 0.1667, 0.4392], ["Si", 0.8333, 0.5, 0.4392], ["Si", 0.0, 0.8333, 0.4392], ["Si", 0.0, 0.3333, 0.4392], ["C", 1.0, 0.5, 0.4254], ["C", 0.1667, 0.8333, 0.4254], ["C", 0.0, 0.0, 0.4254], ["C", 0.1667, 0.3333, 0.4254], ["C", 0.3333, 0.6667, 0.4254], ["C", 0.3333, 0.1667, 0.4254], ["C", 0.5, 0.5, 0.4254], ["C", 0.6667, 0.8333, 0.4254], ["C", 0.5, 1.0, 0.4254], ["C", 0.6667, 0.3333, 0.4254], ["C", 0.8333, 0.6667, 0.4254], ["C", 0.8333, 0.1667, 0.4254], ["Si", 1.0, 0.5, 0.3835], ["Si", 0.1667, 0.8333, 0.3835], ["Si", 0.0, 0.0, 0.3835], ["Si", 0.1667, 0.3333, 0.3835], ["Si", 0.3333, 0.6667, 0.3835], ["Si", 0.3333, 0.1667, 0.3835], ["Si", 0.5, 0.5, 0.3835], ["Si", 0.6667, 0.8333, 0.3835], ["Si", 0.5, 1.0, 0.3835], ["Si", 0.6667, 0.3333, 0.3835], ["Si", 0.8333, 0.6667, 0.3835], ["Si", 0.8333, 0.1667, 0.3835], ["C", 0.1667, 0.6667, 0.3695], ["C", 0.3333, 0.0, 0.3695], ["C", 0.1667, 0.1667, 0.3695], ["C", 0.3333, 0.5, 0.3695], ["C", 0.5, 0.8333, 0.3695], ["C", 0.5, 0.3333, 0.3695], ["C", 0.6667, 0.6667, 0.3695], ["C", 0.8333, 0.0, 0.3695], ["C", 0.6667, 0.1667, 0.3695], ["C", 0.8333, 0.5, 0.3695], ["C", 0.0, 0.8333, 0.3695], ["C", 0.0, 0.3333, 0.3695], ["H", 0.1667, 0.6667, 0.3459], ["H", 0.3333, 0.0, 0.3459], ["H", 0.1667, 0.1667, 0.3459], ["H", 0.3333, 0.5, 0.3459], ["H", 0.5, 0.8333, 0.3459], ["H", 0.5, 0.3333, 0.3459], ["H", 0.6667, 0.6667, 0.3459], ["H", 0.8333, 0.0, 0.3459], ["H", 0.6667, 0.1667, 0.3459], ["H", 0.8333, 0.5, 0.3459], ["H", 0.0, 0.8333, 0.3459], ["H", 0.0, 0.3333, 0.3459], ["Si", 0.9984, 0.5019, 0.9991], ["Si", 0.1728, 0.8366, 0.9989], ["Si", 0.9987, 0.9986, 0.9988], ["Si", 0.1655, 0.3392, 0.999], ["Si", 0.3353, 0.6685, 0.997], ["Si", 0.3276, 0.1663, 0.9996], ["Si", 0.4989, 0.4976, 0.9983], ["Si", 0.6651, 0.8358, 0.0079], ["Si", 0.5025, 0.0133, 0.9994], ["Si", 0.669, 0.3373, 0.9993], ["Si", 0.8351, 0.6738, 0.9975], ["Si", 0.8331, 0.1678, 0.9997], ["C", 0.1689, 0.6675, 0.0126], ["C", 0.3331, 0.0033, 0.0141], ["C", 0.1625, 0.1688, 0.0132], ["C", 0.3355, 0.5036, 0.0126], ["C", 0.4988, 0.8389, 0.0126], ["C", 0.499, 0.3329, 0.013], ["C", 0.6658, 0.6675, 0.0129], ["C", 0.8342, 0.0009, 0.0141], ["C", 0.6697, 0.1717, 0.0142], ["C", 0.8332, 0.5061, 0.0129], ["C", 0.003, 0.8354, 0.0127], ["C", 0.9991, 0.336, 0.0136], ["Si", 0.1669, 0.666, 0.0548], ["Si", 0.3331, 0.0009, 0.0554], ["Si", 0.1658, 0.1667, 0.0551], ["Si", 0.333, 0.5002, 0.0548], ["Si", 0.4988, 0.8341, 0.0559], ["Si", 0.4993, 0.3326, 0.0551], ["Si", 0.6666, 0.6659, 0.056], ["Si", 0.8342, 0.0007, 0.0565], ["Si", 0.6671, 0.1682, 0.0555], ["Si", 0.8337, 0.5014, 0.0549], ["Si", 0.0012, 0.8334, 0.0549], ["Si", 0.9997, 0.3342, 0.0552], ["C", 0.1667, 0.5, 0.0695], ["C", 0.3333, 0.8333, 0.0695], ["C", 0.1667, 1.0, 0.0695], ["C", 0.3333, 0.3333, 0.0695], ["C", 0.5, 0.6667, 0.0695], ["C", 0.5, 0.1667, 0.0695], ["C", 0.6667, 0.5, 0.0695], ["C", 0.8333, 0.8333, 0.0695], ["C", 0.6667, 1.0, 0.0695], ["C", 0.8333, 0.3333, 0.0695], ["C", 0.0, 0.6667, 0.0695], ["C", 0.0, 0.1667, 0.0695], ["Si", 0.1667, 0.5, 0.1114], ["Si", 0.3333, 0.8333, 0.1114], ["Si", 0.1667, 1.0, 0.1114], ["Si", 0.3333, 0.3333, 0.1114], ["Si", 0.5, 0.6667, 0.1114], ["Si", 0.5, 0.1667, 0.1114], ["Si", 0.6667, 0.5, 0.1114], ["Si", 0.8333, 0.8333, 0.1114], ["Si", 0.6667, 1.0, 0.1114], ["Si", 0.8333, 0.3333, 0.1114], ["Si", 0.0, 0.6667, 0.1114], ["Si", 0.0, 0.1667, 0.1114], ["C", 0.1667, 0.6667, 0.1254], ["C", 0.3333, 0.0, 0.1254], ["C", 0.1667, 0.1667, 0.1254], ["C", 0.3333, 0.5, 0.1254], ["C", 0.5, 0.8333, 0.1254], ["C", 0.5, 0.3333, 0.1254], ["C", 0.6667, 0.6667, 0.1254], ["C", 0.8333, 0.0, 0.1254], ["C", 0.6667, 0.1667, 0.1254], ["C", 0.8333, 0.5, 0.1254], ["C", 0.0, 0.8333, 0.1254], ["C", 0.0, 0.3333, 0.1254], ["Si", 0.1667, 0.6667, 0.1671], ["Si", 0.3333, 0.0, 0.1671], ["Si", 0.1667, 0.1667, 0.1671], ["Si", 0.3333, 0.5, 0.1671], ["Si", 0.5, 0.8333, 0.1671], ["Si", 0.5, 0.3333, 0.1671], ["Si", 0.6667, 0.6667, 0.1671], ["Si", 0.8333, 0.0, 0.1671], ["Si", 0.6667, 0.1667, 0.1671], ["Si", 0.8333, 0.5, 0.1671], ["Si", 0.0, 0.8333, 0.1671], ["Si", 0.0, 0.3333, 0.1671], ["C", 1.0, 0.5, 0.1809], ["C", 0.1667, 0.8333, 0.1809], ["C", 0.0, 0.0, 0.1809], ["C", 0.1667, 0.3333, 0.1809], ["C", 0.3333, 0.6667, 0.1809], ["C", 0.3333, 0.1667, 0.1809], ["C", 0.5, 0.5, 0.1809], ["C", 0.6667, 0.8333, 0.1809], ["C", 0.5, 1.0, 0.1809], ["C", 0.6667, 0.3333, 0.1809], ["C", 0.8333, 0.6667, 0.1809], ["C", 0.8333, 0.1667, 0.1809], ["Si", 1.0, 0.5, 0.2228], ["Si", 0.1667, 0.8333, 0.2228], ["Si", 0.0, 0.0, 0.2228], ["Si", 0.1667, 0.3333, 0.2228], ["Si", 0.3333, 0.6667, 0.2228], ["Si", 0.3333, 0.1667, 0.2228], ["Si", 0.5, 0.5, 0.2228], ["Si", 0.6667, 0.8333, 0.2228], ["Si", 0.5, 1.0, 0.2228], ["Si", 0.6667, 0.3333, 0.2228], ["Si", 0.8333, 0.6667, 0.2228], ["Si", 0.8333, 0.1667, 0.2228], ["C", 0.1667, 0.6667, 0.2368], ["C", 0.3333, 0.0, 0.2368], ["C", 0.1667, 0.1667, 0.2368], ["C", 0.3333, 0.5, 0.2368], ["C", 0.5, 0.8333, 0.2368], ["C", 0.5, 0.3333, 0.2368], ["C", 0.6667, 0.6667, 0.2368], ["C", 0.8333, 0.0, 0.2368], ["C", 0.6667, 0.1667, 0.2368], ["C", 0.8333, 0.5, 0.2368], ["C", 0.0, 0.8333, 0.2368], ["C", 0.0, 0.3333, 0.2368], ["H", 0.1667, 0.6667, 0.2605], ["H", 0.3333, 0.0, 0.2605], ["H", 0.1667, 0.1667, 0.2605], ["H", 0.3333, 0.5, 0.2605], ["H", 0.5, 0.8333, 0.2605], ["H", 0.5, 0.3333, 0.2605], ["H", 0.6667, 0.6667, 0.2605], ["H", 0.8333, 0.0, 0.2605], ["H", 0.6667, 0.1667, 0.2605], ["H", 0.8333, 0.5, 0.2605], ["H", 0.0, 0.8333, 0.2605], ["H", 0.0, 0.3333, 0.2605], ["Y", 0.7227, 0.2102, 0.6786], ["O", 0.1627, 0.6701, 0.6975], ["O", 0.6585, 0.3108, 0.6422], ["O", 0.1521, 0.8246, 0.6435], ["Y", 0.4416, 0.58, 0.9266], ["O", 0.5426, 0.175, 0.8094], ["O", 0.3192, 0.6518, 0.643], ["Y", 0.5918, 0.4107, 0.808], ["O", 0.661, 0.6663, 0.8991], ["O", 0.9926, 0.4983, 0.6435], ["O", 0.1503, 0.1257, 0.8553], ["O", 0.1991, 0.7496, 0.902], ["Y", 0.1889, 0.4485, 0.8043], ["O", 0.0078, 0.2223, 0.7963], ["Er", 0.1069, 0.5627, 0.8744], ["O", 0.349, 0.3747, 0.812], ["Er", 0.8066, 0.4586, 0.7459], ["O", 0.8968, 0.8132, 0.6974], ["O", 0.5015, 0.0332, 0.964], ["O", 0.2172, 0.6763, 0.796], ["Er", 0.1685, 0.9147, 0.8718], ["O", 0.3426, 0.3399, 0.9107], ["O", 0.6459, 0.2222, 0.9073], ["Y", 0.5713, 0.1615, 0.8632], ["O", 0.3545, 0.0532, 0.9], ["O", 0.5637, 0.8403, 0.9163], ["Y", 0.1382, 0.1801, 0.9353], ["O", 0.466, 0.9209, 0.8508], ["O", 0.8327, 0.1562, 0.6443], ["Er", 0.5594, 0.8004, 0.8705], ["O", 0.833, 0.1564, 0.9643], ["Er", 0.6347, 0.9001, 0.7426], ["O", 0.8382, 0.2749, 0.7481], ["Y", 0.3964, 0.1617, 0.7365], ["O", 0.3397, 0.1683, 0.6434], ["O", 0.5146, 0.1771, 0.6954], ["Y", 0.3276, 0.9906, 0.6701], ["O", 0.2055, 0.0359, 0.7032], ["Er", 0.3297, 0.3653, 0.8633], ["O", 0.1209, 0.3813, 0.8519], ["Y", 0.4424, 0.5169, 0.7419], ["O", 0.9682, 0.8881, 0.7896], ["Y", 0.0074, 0.7013, 0.8037], ["O", 0.9384, 0.0967, 0.9066], ["Er", 0.8198, 0.8688, 0.9247], ["O", 0.399, 0.3709, 0.7029], ["O", 0.5677, 0.3871, 0.7558], ["Y", 0.965, 0.673, 0.6754], ["O", 0.356, 0.6836, 0.9607], ["O", 0.6666, 0.9861, 0.6957], ["Er", 0.0191, 0.2311, 0.7449], ["O", 0.9184, 0.4972, 0.9015], ["O", 0.7866, 0.2083, 0.8471], ["Y", 0.1402, 0.4821, 0.6718], ["O", 0.9866, 0.5003, 0.9629], ["O", 0.964, 0.818, 0.9], ["O", 0.7924, 0.456, 0.6968], ["O", 0.4496, 0.7072, 0.7178], ["Er", 0.4076, 0.9302, 0.8044], ["Er", 0.7843, 0.5993, 0.8714], ["Er", 0.9409, 0.1398, 0.8603], ["O", 0.2152, 0.9376, 0.8208], ["O", 0.3689, 0.5857, 0.8774], ["O", 0.8029, 0.6297, 0.6428], ["O", 0.0175, 0.675, 0.8514], ["O", 0.6147, 0.7064, 0.7659], ["O", 0.4998, 0.98, 0.6446], ["Er", 0.7542, 0.8286, 0.8038], ["O", 0.5094, 0.496, 0.9625], ["Er", 0.8619, 0.9827, 0.6776], ["Er", 0.2301, 0.698, 0.7438], ["O", 0.7729, 0.9169, 0.848], ["O", 0.178, 0.3427, 0.6417], ["Er", 0.8273, 0.3079, 0.9351], ["O", 0.31, 0.1619, 0.9635], ["Y", 0.7736, 0.2116, 0.7991], ["O", 0.7464, 0.6406, 0.8251], ["O", 0.3704, 0.9343, 0.7528], ["Er", 0.5903, 0.4198, 0.6723], ["Er", 0.2123, 0.2176, 0.6752], ["O", 0.188, 0.8351, 0.9627], ["O", 0.8722, 0.9997, 0.7367], ["Y", 0.0099, 0.6842, 0.9344], ["Y", 0.0177, 0.9064, 0.7384], ["O", 0.675, 0.3376, 0.963], ["O", 0.8366, 0.694, 0.9613], ["O", 0.0221, 0.0243, 0.6444], ["O", 0.0426, 0.2498, 0.696], ["O", 0.1918, 0.14, 0.7572], ["O", 0.9841, 0.9925, 0.9625], ["O", 0.2172, 0.4685, 0.7539], ["Y", 0.1588, 0.1022, 0.8055], ["Y", 0.5038, 0.7898, 0.6708], ["O", 0.8221, 0.4521, 0.7949], ["O", 0.6412, 0.9702, 0.7883], ["O", 0.1664, 0.3483, 0.9629], ["O", 0.5656, 0.3808, 0.8581], ["Y", 0.4853, 0.2526, 0.9312], ["Er", 0.3859, 0.8822, 0.9308], ["O", 0.0087, 0.6825, 0.7513], ["O", 0.4946, 0.5019, 0.6429], ["O", 0.6879, 0.8371, 0.6441]]}, "definitions": "The barrier for holes is the channel's valence edge less the insulator's, and that for electrons is the insulator's conduction edge less the channel's. By our own rule, the glass's valence edge passes over one filled level for every 20 anions, which in oxides usually puts it 0.2 to 0.7 eV under the highest, and with nitrogen can put it further. Its conduction edge passes over up to as many empty levels that are spread over fewer than ten atoms.", "notes_on_the_results": {"caveats": ["Half or more of this design's stacks partly crystallised, so its mean barriers aren't those of a wholly amorphous insulator."]}, "run_times": ["r²SCAN and HSE06 on the channel's crystal in our DFT code (8 atoms): 8 s on 16 vCPUs (Intel Xeon).", "melt, quench and vibrations of the glass with PET-MAD, 6 runs (100 atoms): 722 to 1,623 s each on 4 vCPUs (Intel Xeon).", "r²SCAN relaxation of the glass in our DFT code, 6 runs (100 atoms): 269 to 690 s each on 16 vCPUs (Intel Xeon).", "levels of the glass in our DFT code, once with HSE06 and twice with dielectric-dependent PBE0, 6 runs (100 atoms): 216 to 736 s each on 16 vCPUs (AMD EPYC, Intel Xeon).", "melt and quench of the insulator on the channel with PET-MAD, 10 runs (270 atoms): 977 to 1,685 s each on 16 vCPUs (AMD EPYC, Intel Xeon).", "r²SCAN relaxation of the stack in our DFT code, 10 runs (366 atoms): 201 to 440 s each on 16 vCPUs (AMD EPYC, Intel Xeon)."]}